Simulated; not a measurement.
{"formula": "TiMnGaC", "space_group": "P-3m1", "property": "electric field gradients and quadrupole couplings", "method": {"name": "r²SCAN", "program": "dft", "known_error": "In our tests on 74 crystals, none a known magnet or with a U, 83 quadrupole couplings lay typically 10% from the measured ones, but small ones can be far off, and in four salts with nearly degenerate d orbitals Fe's Mössbauer splittings were mostly 1.6 to 3 times too large."}, "notes": ["The gradients are for atoms at rest. Vzz is the tensor's principal value of largest size. A coupling is the size of eQVzz/h, for the isotope's tabulated quadrupole moment Q (Stone, IAEA, INDC(NDS)-0833, 2021). A site's number counts its element's sites in the structure's order.", "The gradients are those of the magnetic state, whose order, uneven filling of the orbitals or slight distortion can give a site a gradient or an asymmetry that the structure's symmetry forbids. Where it makes a site's atoms differ, the largest is given. An NQR line leaves out the hyperfine field of that order, which would split it.", "The remaining notes are on the crystal's structure and ground state.", "r²SCAN can give a metal moments that are too large, or that the real one lacks, and can choose the wrong order."], "caution": "Some of these results are doubtful; see the notes after them.", "structure": {"cell": {"a": 3.002, "c": 12.85}, "sites": [["Ti", "2d", "1/3", "2/3", 0.0902], ["Mn", "2d", "1/3", "2/3", 0.4203], ["Ga", "2d", "1/3", "2/3", 0.7399], ["C", "1a", 0, 0, 0], ["C", "1b", 0, 0, 0.5]], "relaxed_in": "r²SCAN", "starting_structure": "a calculated one from the Open Quantum Materials Database"}, "values": {"sites": {"Ti": {"Vzz_1e21_V_per_m2": 2.35, "asymmetry": 0.0, "isotope": "49Ti", "quadrupole_coupling_size_MHz": 14.1, "highest_NQR_line_MHz": 3.01}, "Mn": {"Vzz_1e21_V_per_m2": -1.3, "asymmetry": 0.0, "isotope": "55Mn", "quadrupole_coupling_size_MHz": 10.4, "highest_NQR_line_MHz": 3.11}, "Ga": {"Vzz_1e21_V_per_m2": -12.1, "asymmetry": 0.0, "Vzz_axis": "along c", "isotope": "69Ga", "quadrupole_coupling_size_MHz": 50.2, "highest_NQR_line_MHz": 25.1}, "C1": {"Vzz_1e21_V_per_m2": 0.32, "asymmetry": 0.0}, "C2": {"Vzz_1e21_V_per_m2": 0.55, "asymmetry": 0.0}}}, "ground_state": {"method": "r²SCAN", "program": "dft", "energy_above_hull_meV_per_atom": 105, "magnetic_order": "antiferromagnetic", "kind_of_order_is_decided_in_this_method": false}, "notes_on_the_results": {"notes": ["By Löwdin's projections, Ga's p orbital along the axis of Vzz holds 1.03 electrons, and the two across it 0.68 each on average. These counts move charge from anions to cations, so they compare only between sites with like neighbours, and to about 0.03 electron. In our tests such counts followed large changes of a gradient, but not always those of about 10%.", "At Ti, Mn, C1 and C2, a coarser mesh of k-points may change the gradient by up to a quarter, or by 0.04 × 10²¹ V/m² where it is small.", "The remaining notes are on the crystal's structure and ground state.", "The magnetic order is undecided, since the lowest states are too close to rank with confidence."]}, "run_times": {"this_property": ["r²SCAN single point with electric field gradients, 2 runs (16 atoms, spin-polarised): 18 s (512 k-points) and 20 s (882 k-points) on 16 vCPUs.", "r²SCAN single point (16 atoms, 512 k-points, spin-polarised): 17 s on 16 vCPUs (AMD EPYC).", "Together these used 15 vCPU-minutes."]}}